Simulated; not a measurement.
{"property": "adsorption energy", "adsorbate": "NH3", "adsorbate_name": "ammonia", "adsorbate_formula": "H3N", "surface": "bare cubic TaN(100), distorted", "series": ["Adsorption of the hydrides of C, N, O and F on bare cubic TaN(100), distorted, changing the element", "Adsorption of the hydrides of group 15 on bare cubic TaN(100), distorted, changing the element", "Adsorption of ammonia and the methylamines on bare cubic TaN(100), distorted, changing the number of methyl groups", "Adsorption of ammonia and the primary amines, RNH2, on bare cubic TaN(100), distorted, changing the group R", "Adsorption of NHx on bare cubic TaN(100), distorted, changing the number of H", "Adsorption of NH3 on the bare (100) faces of cubic nitrides and carbides, changing the compound"], "definition": "The energy of the slab with one adsorbate, less those of the relaxed clean slab and the free adsorbate, so that a negative one means binding. It has no zero-point, thermal or spin–orbit term.", "method": "Plane-wave PAW DFT, with a dipole correction and Gaussian smearing of 0.2 eV, extrapolated to none. r²SCAN+rVV10 relaxed the slabs at a cutoff of 570 eV with a Γ-centred 3×3 mesh. rev-vdW-DF2, vdW-DF2 and RPBE each relaxed the lowest structure and its references again, with no search of its own (so a looser form may be lower in it) and with the slab scaled to its own lattice, at 510 eV (570 for vdW-DF2). The free adsorbate is in a box, at Γ with 0.01 eV of smearing. The DFT code's cutoffs are the middle of a smooth edge, and its single points have its search for lower electronic states. The slab's runs have no spin.", "slab": "The slab was cut from the bulk crystal, with 3 atomic layers. The lowest is held at the bulk's places. The best arrangements from annealing with the learned potential PET-MAD-S were at most 0.01 eV lower in DFT. Its cell has 48 Ta and 48 N, and one adsorbate on one side, which is 0.65 per nm².", "search": "The learned potential PET-MAD with D3 and another learned potential proposed poses from 208 starts and 52 further moves. DFT took a few steps in 4 trials, and went on to relax 4. The search was for the whole molecule, and didn't look for its reactions, whose products may lie much lower. Starts were put in contact, so a barrier may lie between the gas and a structure here.", "known_errors": "Against 5 measured energies of small molecules on RuO₂, IrO₂ and TiN, r²SCAN+rVV10 failed our check. It missed them by 0.47 eV on average (41% of their mean), mostly binding too strongly. The other methods' errors in the energies were 31% in rev-vdW-DF2, 17% in vdW-DF2 and 36% in RPBE. Against the RPA on its own structures, on Cu, Ru, Mo and TiN, r²SCAN+rVV10 bound molecules more strongly by 0.42 eV on average (44%, in 38 cases), and atoms and radicals by 0.45 eV (12%, in 17). rev-vdW-DF2 did so by 21% and 13%. In 70 random cases, two searches that were at least as thorough as this one differed by over 0.05 eV in five (by up to 1.2 eV, or about 50%), and in a sixth only one of them found a minimum with the molecule whole. So a lower structure is missed in a few per cent or more. In 25 cases, 1.3 to 2 times the area moved the energy by 0.02 eV on average (1%), and 0.19 at most. On ten metallic faces two more held layers moved CO's and O's energies by 0.06 eV on average (2%), and by 0.13 at most. ", "notes": ["Real cubic TaN has vacancies. This perfect, thin slab distorts, which lifts one top N in four and lowers the energy by about 0.17 eV for each top Ta. That pattern is this cell's, not a measured one, and an adsorbate can change it.", "The energies here count from a higher, metastable form."], "adsorption_energy_eV": {"r²SCAN+rVV10": -1.4, "rev-vdW-DF2": -1.33, "vdW-DF2": -1.17, "RPBE": -0.78}, "agreement": "The 4 functionals agree on the sign. They span 0.62 eV, or 44% of r²SCAN+rVV10's value.", "log10_of_the_desorption_rate_per_s": {"about": "Only an estimate, which takes the binding energy for the barrier. Its prefactor of 1e15 per second is assumed, and could be off by two or three powers of ten. Each 0.1 eV of error in the energy is about another, and r²SCAN+rVV10 mostly binds too strongly, so the true rate is probably higher, and may lie outside the range. A reaction may come first.", "150 °C": {"r²SCAN+rVV10": -2, "range_over_the_functionals": [-2, 6]}, "300 °C": {"r²SCAN+rVV10": 3, "range_over_the_functionals": [3, 8]}}, "in_r²SCAN+rVV10": {"geometry": {"about": "A bond here is a distance within 0.4 Å of the sum of two covalent radii, or 0.3 Å with H.", "binding": "Its N is bonded to 1 Ta of the surface.", "bonds_to_the_surface": {"adsorbate N (which had bonds to 3 H) to surface Ta (which had 5 N among its neighbours)": {"ang": [2.27], "bond_index_ICOBI": [0.43]}}, "height_of_its_lowest_N_over_the_outermost_N_ang": 1.63, "its_most_changed_bonds_free_and_adsorbed_ang": {"N–H": [[1.013, 1.018], [1.013, 1.018], [1.013, 1.016]]}, "angles_free_and_adsorbed_deg": {"at its bonded N": [[106.4, 106.5, 106.5], [107.9, 108.1, 108.9]]}, "largest_move_in_the_slab_but_for_H_ang": {"Ta": 0.09}, "shortest_distance_to_its_periodic_images_ang": 10.77}, "parts_of_the_energy_eV": {"straining_the_slab": 0.09, "straining_the_adsorbate": 0.01, "joining_the_two_in_those_shapes": -1.5}, "rVV10's_term_within_the_whole_eV": -0.19, "bader_charges_e": {"net_on_the_adsorbate's_atoms": 0.06, "at_its_closest_bonds_before_and_after": {"adsorbate N (which had bonds to 3 H)": [-1.05, -1.14], "surface Ta (which had 5 N among its neighbours)": [1.81, 1.93]}}, "dipole_of_the_free_adsorbate_debye": 1.5, "work_function_clean_and_covered_eV": [3.35, 2.92], "d_band_centre_of_the_clean_site_from_the_fermi_level_eV": {"Ta": 0.54}, "vibrations": {"about": "Harmonic and unscaled. The slab is fixed. Modes against the surface are rough, and those under 100 cm⁻¹ aren't listed.", "free_per_cm": [3594, 3594, 3467, 1668, 1667, 1039], "adsorbed_per_cm": [3528, 3513, 3396, 1634, 1615, 1205, 618, 602, 361, 157, 132], "change_of_zero_point_energy_on_adsorption_eV": 0.11}, "other_relaxed_structures": [{"binding": "Its N is bonded to 1 Ta of the surface.", "closest_bonds": ["adsorbate N (which had bonds to 3 H) to surface Ta (which had 5 N among its neighbours), 2.27 Å"], "energy_from_the_same_zero_eV": -1.33}], "structure": {"about": "In Å, from the slab's nearest atom, with z along the outward normal.", "cell_ang": [[12.409, 0.0, 0.0], [0.0, 12.409, 0.0], [0.0, 0.0, 22.0]], "adsorbate": ["N -0.18 0.09 2.26", "H -1.00 -0.44 2.56", "H 0.64 -0.34 2.68", "H -0.28 1.04 2.61"], "nearest_atoms_of_the_slab": ["Ta 0.00 0.00 0.00", "N 1.48 -1.55 0.56", "N -1.66 -1.54 0.10", "N -1.60 1.60 0.10", "N 1.53 1.59 0.28", "Ta 0.06 3.23 -0.05", "Ta -3.30 0.10 -0.05", "Ta 2.92 -0.09 -0.03", "Ta 0.06 -3.03 -0.05", "Ta -3.29 -3.16 -0.05"]}}, "as_the_other_functionals_relaxed_it": {"rev-vdW-DF2": {"lattice_longer_by_percent": 0.4, "bond_from_its_N_to_Ta_ang": 2.28}, "vdW-DF2": {"lattice_longer_by_percent": 2.9, "bond_from_its_N_to_Ta_ang": 2.34, "note": "Relaxed again without the adsorbate, its slab ended 0.05 eV below its first form in this functional, and its energies count from that lower one."}, "RPBE": {"lattice_longer_by_percent": 1.2, "bond_from_its_N_to_Ta_ang": 2.33}}, "orbital_levels_from_the_vacuum_eV": {"about": "An empty level within 1.2 eV of the vacuum is left out.", "r²SCAN+rVV10": {"free_adsorbate": {"highest_filled": -6.49}}}, "runs_below": "They are those on the slab with its adsorbate, and any that ran out of memory. The references' had like inputs, and are left out with their warnings. The first steps were stopped after six on purpose, which the DFT code can call a failure.", "run_times": ["run in the DFT code that needed more memory, 13 runs: 120 to 418 s each on 8 vCPUs (AMD EPYC, Intel Xeon).", "relaxations with a learned potential, and not DFT, 2 runs (100 atoms): 1 to 18 s each on one shared H100.", "anneals by molecular dynamics, and relaxations with a learned potential, and not DFT (100 atoms): 41 s on one shared H100.", "search for poses with the learned potential PET-MAD-S 1.6.0 and D3 (100 atoms): 805 s on 16 vCPUs (AMD EPYC).", "r²SCAN+rVV10 first steps from several poses in the DFT code (100 atoms): 1,163 s on 16 vCPUs (AMD EPYC).", "r²SCAN+rVV10 relaxation, 4 runs (100 atoms): 552 to 1,026 s each on 16 vCPUs (AMD EPYC).", "run in the DFT code that needed more memory: 1,234 s on 16 vCPUs (AMD EPYC).", "r²SCAN+rVV10 forces at displaced structures, for vibrations, in the DFT code (100 atoms): 1,474 s on 32 vCPUs (AMD EPYC).", "r²SCAN+rVV10 single point, 2 runs (100 atoms): 357 to 494 s each on 16 vCPUs (AMD EPYC).", "rev-vdW-DF2 relaxation (100 atoms): 1,034 s on 16 vCPUs (AMD EPYC).", "rev-vdW-DF2 single point (100 atoms): 78 s on 16 vCPUs (AMD EPYC).", "vdW-DF2 relaxation (100 atoms): 800 s on 16 vCPUs (AMD EPYC).", "vdW-DF2 single point (100 atoms): 103 s on 16 vCPUs (AMD EPYC).", "RPBE relaxation (100 atoms): 670 s on 8 vCPUs (AMD EPYC).", "RPBE single point (100 atoms): 83 s on 16 vCPUs (AMD EPYC)."]}